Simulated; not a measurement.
{"formula": "CaBi4O9", "space_group": "P2/c", "property": "electronic permittivity and Born charges", "method": {"name": "HSE06 perturbation theory, with the ions held, on the structure from r²SCAN", "program": "dft", "known_error": "In our tests of HSE06 on 19 crystals without moments, the electronic permittivity was typically 2% from the measured one, and at worst 35% too low."}, "notes": ["Those differ slightly, which adds to the error of any difference between the runs, and can by itself fail a check.", "The indices and the reflectance, at normal incidence, hold well below the gap and above the vibrations, and the polarisability is by Clausius and Mossotti's relation. A single permittivity is a mean over directions, and the single index and the reflectance follow from the mean electronic permittivity. The principal indices are listed lowest first, and the birefringence is their spread.", "Tensors have x along a and y in the plane of a and b, and a Born tensor is that of the atom at its site's listed position, with a row for each direction of the field. An element's sites are numbered in the structure's order.", "The structure's stability wasn't tested in HSE06.", "The values leave out spin–orbit coupling.", "The remaining notes are on the crystal's structure and ground state.", "The gap in r²SCAN is typically 20 to 30% too narrow, by our tests."], "caution": "Some of these results are doubtful; see the notes after them.", "structure": {"cell": {"a": 8.248, "b": 5.712, "c": 11.406, "beta": 129.98}, "sites": [["Ca", "2e", 0, 0.2399, 0.25], ["Bi", "4g", 0.202, 0.2992, 0.0497], ["Bi", "4g", 0.3882, 0.2491, 0.8541], ["O", "2f", 0.5, 0.4274, 0.25], ["O", "4g", 0.1062, 0.4219, 0.6372], ["O", "4g", 0.1792, 0.0747, 0.1744], ["O", "4g", 0.2694, 0.047, 0.9523], ["O", "4g", 0.2896, 0.4846, 0.4449]], "relaxed_in": "r²SCAN", "starting_structure": "a calculated one from the Materials Project"}, "values": {"electronic_permittivity": 5.36, "refractive_index": 2.31, "principal_refractive_indices": [2.276, 2.291, 2.376], "birefringence": 0.1, "reflectance_below_the_gap": 0.157, "electronic_polarisability_Å3_per_formula_unit": 29.1, "electronic_permittivity_tensor": [[5.25, 0, -0.17], [0, 5.25, 0], [-0.17, 0, 5.57]], "born_charges_e": [{"site": "Ca", "mean": 2.56, "tensor": [[2.69, 0, 0.02], [0, 2.46, 0], [-0.06, 0, 2.52]]}, {"site": "Bi1", "mean": 4.95, "tensor": [[5.54, -0.56, 0.02], [-0.21, 4.43, 0.27], [0.24, 0.08, 4.9]]}, {"site": "Bi2", "mean": 4.66, "tensor": [[3.84, 0.18, -0.06], [0.37, 5.01, 0.39], [-0.3, 0.12, 5.13]]}, {"site": "O1", "mean": -2.53, "tensor": [[-2.42, 0, -0.38], [0, -2.14, 0], [-0.69, 0, -3.05]]}, {"site": "O2", "mean": -2.63, "tensor": [[-2.35, -0.49, -0.83], [-0.58, -2.23, 0.48], [-0.89, 0.21, -3.3]]}, {"site": "O3", "mean": -2.19, "tensor": [[-1.84, -0.18, 0.41], [-0.34, -2.63, 1.0], [0.25, 0.72, -2.09]]}, {"site": "O4", "mean": -2.37, "tensor": [[-2.75, 0.23, 0.51], [-0.05, -2.37, 0.23], [0.82, 0.08, -2.0]]}, {"site": "O5", "mean": -2.44, "tensor": [[-2.57, 0.12, 0.12], [-0.16, -2.37, 0.6], [0.25, 0.7, -2.38]]}]}, "ground_state": {"method": "r²SCAN", "program": "dft", "energy_above_hull_meV_per_atom": 26, "magnetic_order": "none"}, "notes_on_the_results": {"notes": ["The field's k-mesh was a little too coarse. So HSE06's response is corrected by two thirds of the change that r²SCAN shows from that mesh to a converged one, since HSE06's electronic permittivity changed by about that share in our tests. Uncorrected, the mean electronic permittivity is 5.29.", "Where the gap without exact exchange is narrow or closed, as it is here, HSE06's electronic permittivity can be far off. In our test on PbS, as HSE06 relaxed it, it was 24% too low."]}, "run_times": {"this_property": ["HSE06 single point (28 atoms, 12 k-points): 19 s on 16 vCPUs (AMD EPYC).", "HSE06 DFPT permittivity and Born charges with their ground state (28 atoms, 12 k-points): 18 min on 32 vCPUs (AMD EPYC).", "r²SCAN DFPT permittivity and Born charges with their ground state (28 atoms, 12 k-points): 95 s on 16 vCPUs (AMD EPYC).", "r²SCAN DFPT permittivity and Born charges with their ground state (28 atoms, 48 k-points, further k-points of its own for the field's response): 31 s on 16 vCPUs (AMD EPYC).", "Together these used 10 vCPU-hours."]}}